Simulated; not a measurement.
{"film": "amorphous In–Zn oxide (In:Zn = 1:1)", "defect": "one added H", "method": "Plane-wave PAW DFT in VASP 6.6.1, with the potentials In_d, Ga_d_GW, Zn, O and H, at 450 eV, in a periodic amorphous cell of about 72 metal atoms, made self-consistent at the one k-point (¼, ¼, ¼). Each run begins with a rough one in PBEsol, which in a charged cell gives a BRMIX warning, as it starts from neutral atoms. Every run is a single point at a structure that r²SCAN relaxed in our DFT code, in a cell that a learned potential had quenched. A defect's structure is a minimum from a search about one site. It needn't be the lowest there, nor its charge the stable one. The cell has one defect for about 100 O, and a uniform background cancels any charge. Its O are matched to the perfect film's by the least movement, which also names any vacant site, and a distance from the defect is from the nearest of that site and its H. r²SCAN and LAK are meta-GGAs, and HSE06 is a screened hybrid. A hyperfine coupling, as ESR or ENDOR sees it, is between the cell's one unpaired electron and a nucleus, with the atoms at rest, scalar relativity and no spin–orbit coupling. It has an isotropic (Fermi contact) part and a dipolar one, and its principal values include both. The core's polarisation is included for O, and left out for the metals. The nuclear g-factors are 5.586 for ¹H, −0.758 for ¹⁷O, 1.231 for ¹¹⁵In, 1.344 for ⁶⁹Ga and 0.350 for ⁶⁷Zn, from PySCF's table. An atom's spin is that within its own sphere, so the atoms' spins add up to less than one, and H's small sphere holds only about 37% of a neutral H atom's. The spread is the share of the atoms over which the spin lies, by the participation ratio of their spins' sizes. The pattern's standard deviation is that in field of all the ESR lines together, resolved splittings included, from the couplings of all the cell's In, Ga and H, taken as those isotopes, over all directions, at a g of 2 and in a much greater field. It isn't one line's width, and where one nucleus gives most of it, ESR may see separate lines. In, Ga and Zn count as bonded to O within 2.65, 2.35 and 2.5 Å, and to H within 2.45, 2.2 and 2.25, and H to O within 1.3.", "film's_making": "The film is modelled by 7 cubic, periodic and stoichiometric cells of 162 atoms, with no surface and no hydrogen of their own. A learned potential cooled each from a melt, at 10 K/ps from 1,900 to 700 K, at no pressure. 5 more of this film's cells were dropped for beginning to crystallise. r²SCAN relaxed the cells to zero pressure, though a cube keeps a shear stress of about 1 GPa, and aged them: it put a vacancy (neutral, and +2) or a proton at each O, or a hydride beside each metal atom, relaxed, undid that and relaxed again, and kept any form that was over 0.04 eV lower with no O–O or metal–metal bond. A wider search can still find lower ones. A sputtered or ALD film isn't made so, and its structure may differ.", "known_errors": "Such a form is almost never the stable one, and many sites have none. Of about 2,100, 99% lay over the mean of the two neighbouring charges in HSE06, and a neutral H atom by 1.7 to 3.2 eV. In eight small radicals in r²SCAN, each element's largest principal values were on average within 3% of those of PySCF with all electrons. In another, whose spin lies in a p orbital of O, r²SCAN's isotropic part there was 50% too large, and HSE06's 4%. At a Zn with spin in its d shell, the core's term that is left out can exceed the isotropic coupling. In six defects' cells in r²SCAN, four k-points moved the largest isotropic coupling by at most 3%, though in three the gap closed, so a larger cell, which wasn't tried, might not hold the electron so. LAK's and HSE06's values are at r²SCAN's structure, and would differ at their own. No second code has repeated a film.", "lab_check": "Against the largest principal values at ten nuclei, of interstitial Zn in ZnSe, H in CaF₂, muonium in MgO and the radicals ZnH, GaO and InO, HSE06's median miss was 5%, with eight within 30%, which passes our bars of 15% and three quarters. r²SCAN's was 5%, and LAK's 6%. But the only Ga and In among them, in GaO and InO, were 46 and 68% too small in HSE06, 30 and 44% in r²SCAN, and 10 and 12% in LAK. We found no measured coupling of a vacancy, or in a film.", "series": "Hyperfine couplings: added H atoms in amorphous In–Zn oxide (In:Zn = 1:1)", "cell": {"name": "cell 7, site 151", "atoms_with_no_defect": "In36 Zn36 O90", "side_Å": 12.81, "film's_density_g/cm³": 6.32}, "charge": "0", "hydrogen_is": "H on metal", "about_this_form": ["This form is a minimum in r²SCAN, but not in HSE06. Relaxing it in HSE06 in our DFT code led to another structure, with a move of 1.2 Å and a formation energy about 2.1 eV lower, whose highest electron lies in the conduction band. All values here, HSE06's included, are at r²SCAN's structure."], "electrons": "one fewer than O²⁻, OH⁻, H⁻ and H₂ need, as with a neutral H atom or a hole on O", "energy_over_the_mean_of_the_two_neighbouring_charges'_forms_(at_−1,_the_one_that_was_searched_as_H⁻_on_metal)_in_HSE06_in_dft,_which_is_positive_if_this_form_is_never_the_stable_one_eV": 2.39, "spin's_spread": {"r²SCAN": 0.081, "LAK": 0.081, "HSE06": 0.056}, "atom_with_the_most_spin_in_its_sphere": {"r²SCAN": "H 162", "LAK": "O 151", "HSE06": "H 162"}, "nuclei,_which_are_any_H_and_the_atoms_with_the_most_spin_or_contact_density": [{"nucleus": "¹H of atom 162", "neighbours_(and_how_many_O_each_metal_has)": "Zn at 1.63 Å (3 O), Zn at 1.87 Å (4 O), In at 2.42 Å (5 O); nearest O at 2.20 and 2.65 Å", "spin_in_s,_p_and_d": {"r²SCAN": "0.117 0.001 0.000", "LAK": "0.114 0.000 0.000", "HSE06": "0.161 0.000 0.000"}, "isotropic_coupling_MHz": {"HSE06": 615}, "principal_values_MHz": {"HSE06": [614, 615, 617]}}, {"nucleus": "¹⁷O of atom 151", "neighbours_(and_how_many_O_each_metal_has)": "Zn at 1.91 Å (4 O), Zn at 2.06 Å (4 O), In at 2.10 Å (5 O), In at 2.27 Å (6 O); H at 2.20 Å", "from_the_defect_Å": 2.2, "in_the_perfect_film": "Zn at 1.99 Å (4 O), Zn at 2.00 Å (4 O), In at 2.06 Å (5 O), Zn at 2.10 Å (4 O)", "moved_from_there_Å": 1.48, "spin_in_s,_p_and_d": {"r²SCAN": "0.003 0.109 0.000", "LAK": "0.003 0.112 0.000", "HSE06": "0.004 0.138 0.000"}, "isotropic_coupling_MHz": {"HSE06": -26.0}, "principal_values_MHz": {"HSE06": [0.2, 0.5, -78.7]}}, {"nucleus": "¹⁷O of atom 159", "neighbours_(and_how_many_O_each_metal_has)": "Zn at 1.91 Å (3 O), Zn at 1.95 Å (4 O), In at 2.12 Å (6 O)", "from_the_defect_Å": 2.74, "in_the_perfect_film": "Zn at 1.97 Å (4 O), Zn at 1.98 Å (4 O), In at 2.11 Å (6 O)", "moved_from_there_Å": 0.18, "spin_in_s,_p_and_d": {"r²SCAN": "0.003 0.105 0.000", "LAK": "0.003 0.109 0.000", "HSE06": "0.003 0.111 0.000"}, "isotropic_coupling_MHz": {"HSE06": -16.1}, "principal_values_MHz": {"HSE06": [4.8, 5.2, -58.3]}}, {"nucleus": "⁶⁷Zn of atom 47", "neighbours": "O at 1.87, 1.91 and 2.00 Å; H at 1.63 Å; nearest metal Zn at 2.85 Å", "from_the_defect_Å": 1.63, "in_the_perfect_film": "O at 1.88, 1.97, 2.03 and 2.10 Å; nearest metal Zn at 2.89 Å", "moved_from_there_Å": 0.29, "spin_in_s,_p_and_d": {"r²SCAN": "-0.007 0.022 0.068", "LAK": "-0.007 0.021 0.071", "HSE06": "-0.010 0.031 0.071"}, "isotropic_coupling_MHz": {"HSE06": -49.7}, "principal_values_MHz": {"HSE06": [-25.3, -53.0, -70.7]}}, {"nucleus": "⁶⁷Zn of atom 46", "neighbours": "O at 1.93, 1.96, 2.05 and 2.06 Å; H at 1.87 Å; nearest metal Zn at 2.77 Å", "from_the_defect_Å": 1.87, "in_the_perfect_film": "O at 1.92, 1.96, 2.00 and 2.03 Å; nearest metal Zn at 2.76 Å", "moved_from_there_Å": 0.12, "spin_in_s,_p_and_d": {"r²SCAN": "-0.006 -0.005 0.045", "LAK": "-0.006 -0.006 0.048", "HSE06": "-0.009 -0.006 0.040"}, "isotropic_coupling_MHz": {"HSE06": -36.8}, "principal_values_MHz": {"HSE06": [-28.1, -37.4, -44.8]}}, {"nucleus": "¹¹⁵In of atom 23", "neighbours": "O at 2.03, 2.07, 2.10, 2.22 and 2.35 Å; H at 2.42 Å; nearest metal Zn at 3.18 Å", "from_the_defect_Å": 2.42, "in_the_perfect_film": "O at 2.04, 2.05, 2.06, 2.28 and 2.33 Å; nearest metal Zn at 3.05 Å", "moved_from_there_Å": 0.15, "spin_in_s,_p_and_d": {"r²SCAN": "-0.003 -0.003 0.002", "LAK": "-0.003 -0.003 0.002", "HSE06": "-0.004 -0.004 0.002"}, "isotropic_coupling_MHz": {"HSE06": -100}, "principal_values_MHz": {"HSE06": [-96, -100, -104]}}, {"nucleus": "¹¹⁵In of atom 15", "neighbours": "O at 2.15, 2.16, 2.20, 2.25, 2.25 and 2.27 Å; nearest metal Zn at 3.02 Å", "from_the_defect_Å": 3.97, "in_the_perfect_film": "O at 2.09, 2.10, 2.13, 2.21 and 2.21 Å; nearest metal Zn at 2.99 Å", "moved_from_there_Å": 0.22, "spin_in_s,_p_and_d": {"r²SCAN": "-0.001 -0.001 0.001", "LAK": "-0.001 -0.001 0.001", "HSE06": "-0.002 -0.001 0.001"}, "isotropic_coupling_MHz": {"HSE06": -51.2}, "principal_values_MHz": {"HSE06": [-49.9, -51.5, -52.1]}}], "ESR_pattern's_standard_deviation_mT": {"whole": {"r²SCAN": 13.7, "LAK": 13.8, "HSE06": 17.5}, "without_the_nucleus_that_adds_most": {"r²SCAN": 11.0, "LAK": 11.3, "HSE06": 13.7}}, "run_times": ["r²SCAN single point with spin, and hyperfine couplings, in VASP (163 atoms): 2,403 s on 16 vCPUs (AMD EPYC).", "LAK single point with spin, and hyperfine couplings, in VASP (163 atoms): 2,110 s on 16 vCPUs (AMD EPYC).", "HSE06 single point with spin, and hyperfine couplings, in VASP (163 atoms): 3,119 s on 32 vCPUs (Intel Xeon)."]}